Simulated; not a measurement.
{"formula": "C5H10N2O", "space_group": "Cc", "property": "lattice thermal conductivity", "of": {"temperature_K": 600}, "method": {"name": "the phonons' Boltzmann equation with three-phonon, four-phonon and isotope scattering, and wave-like tunnelling between branches, on forces from r²SCAN+rVV10", "program": "The DFT code, phono3py 4.13 and FourPhonon 1.3, with our own scripts for the force constants", "known_error": "In our tests near 300 K, some in PBEsol, crystals that were too anharmonic for this method or had imaginary modes came out at 0.3 to 4 times the measured value."}, "notes": ["An element's sites are numbered in the order in which the structure lists them.", "Wavevectors q are in the reciprocal axes of the conventional cell.", "The remaining notes are on the crystal's structure and ground state.", "In a crystal of molecules, the gap in r²SCAN+rVV10 was typically 35 to 45% narrower than by G₀W₀ in our tests."], "caution": "Some of these results are doubtful; see the notes after them.", "structure": {"cell": {"a": 13.059, "b": 10.871, "c": 4.5, "beta": 104.95}, "sites": [["C", "4a", 0, 0.1261, 0], ["C", "4a", 0.0085, 0.2872, 0.3022], ["C", "4a", 0.0498, 0.3767, 0.5534], ["C", "4a", 0.3113, 0.3346, 0.1589], ["C", "4a", 0.4077, 0.3084, 0.4102], ["H", "4a", 0.0258, 0.043, 0.9113], ["H", "4a", 0.0809, 0.3297, 0.7725], ["H", "4a", 0.1137, 0.433, 0.5083], ["H", "4a", 0.1347, 0.1555, 0.3798], ["H", "4a", 0.2445, 0.3601, 0.2518], ["H", "4a", 0.2466, 0.0236, 0.7505], ["H", "4a", 0.287, 0.2543, 0.0114], ["H", "4a", 0.3122, 0.117, 0.5886], ["H", "4a", 0.326, 0.4103, 0.0156], ["H", "4a", 0.486, 0.0622, 0.0752], ["O", "4a", 0.2445, 0.0678, 0.5572], ["N", "4a", 0.0629, 0.1878, 0.2474], ["N", "4a", 0.4146, 0.2076, 0.6004]], "relaxed_in": "r²SCAN+rVV10", "starting_structure": "a measured one from the Crystallography Open Database"}, "values": {"conductivity_W_per_m_K": null}, "ground_state": {"method": "r²SCAN+rVV10", "program": "dft", "energy_above_hull_meV_per_atom": 93, "magnetic_order": "none"}, "notes_on_the_results": {"notes": ["The conductivity isn't settled, since the calculation gives its phonons a mean width of 65.3% of their frequencies, counting none as over 100%, which is too wide for the method, whose limit is 8%. That width may be the method's error, since the crystal has stiff bonds, with phonons up to 3376 cm⁻¹, and where such bonds swing, as in a molecular ion, this method can overstate four-phonon scattering. Without four-phonon scattering, whose calculated rates are unsure once they are so high, the mean width would be 7.6%. The fitted force constants give no imaginary phonon.", "The mesh of phonons is too coarse for it. Much of the heat would pass by tunnelling between modes, which this method overestimates in a crystal of weakly bound layers, chains or molecules. The solution itself came to 7.26 W/(m K), as a mean over directions. That and the figures below may be far off, and count as no values. In our tests, crystals that were too anharmonic mostly came out at 0.4 to 0.9 times their measured conductivities, but CuI at 4 times. The force constants were fitted to the forces in 142 randomly displaced supercells, with Born charges found by perturbation theory with r²SCAN.", "By direction, the solution came to 7.63 W/(m K) along a, 8.01 along b and 6.13 along c. The lowest isn't settled, since much of it is tunnelling between modes, which this method overestimates across weakly bound layers or chains. The middle principal value, 7.66, may be too high, since 100% of it is tunnelling between modes, which this method overestimates across weakly bound chains or molecules.", "The heat capacity is 2.78 MJ/(m³ K). In displacements as large as classical thermal motion's, the cubic forces are 19% of the harmonic ones. The strongest bonds set that figure, which says little of a loosely held atom. Over all the modes, most of which carry little heat, the phonons' widths are on average 65.3% of their frequencies, and would be 7.6% without four-phonon scattering. Four-phonon collisions make 71% of the scattering of those that carry the heat.", "Half of the heat is carried by phonons below 47 cm⁻¹, and nine tenths below 881, in a spectrum that reaches 3376 and whose widest gap runs from 1698 to 2786. Half is carried by free paths of over 0.15 nm, in modes that hold 0.81% of the heat capacity. Half is carried by phonons that are faster than 2.0 km/s, and half by those that live longer than 0.10 ps. These medians follow whichever modes still carry the heat, so more scattering can raise them.", "By frequency, in steps of 100 cm⁻¹ from zero, the shares of the heat are 56, 1, 4, 9, 0, 0, 4, 9, 10 and 2%, with 4% above 1000. By branch, counted from the lowest at each wavevector, the first 6 carry 15, 34, 3, 2, 0 and 1%, and the other 102 together 45%.", "These are the 8 modes with the largest shares of the heat on this mesh of 126 wavevectors, each with its number of equivalent wavevectors, its frequency, speed and lifetime, and their joint share: branch 2 at q = (1/3, 1/3, 0), ×4, 32 cm⁻¹, 2.3 km/s, 0.77 ps, 18.6%; branch 2 at q = (1/3, 0, 0), ×2, 16 cm⁻¹, 2.0 km/s, 0.58 ps, 5.4%; branch 1 at q = (1/3, 0, −1/7), ×2, 20 cm⁻¹, 2.5 km/s, 0.27 ps, 4.5%; branch 1 at q = (0, 0, 1/7), ×2, 24 cm⁻¹, 2.2 km/s, 0.22 ps, 3.1%; branch 2 at q = (2/3, 1/3, 0), ×4, 36 cm⁻¹, 1.6 km/s, 0.34 ps, 2.8%; branch 1 at q = (1/3, 0, 1/7), ×2, 29 cm⁻¹, 2.3 km/s, 0.16 ps, 1.7%; branch 1 at q = (1/3, 1/3, −2/7), ×4, 32 cm⁻¹, 1.6 km/s, 0.15 ps, 1.5%; branch 2 at q = (0, 2/3, 2/7), ×4, 46 cm⁻¹, 1.8 km/s, 0.14 ps, 1.5%. The modes nearest Γ also stand for the longer waves that the mesh misses, so their shares, and those of the lowest frequencies, depend on the mesh. The four-phonon rates are sampled at random, so the lifetime and share of a mode that is scattered mostly that way can be far off.", "It would be 3% higher without four-phonon scattering, the same with one isotope of each element, and the same by relaxation times, which treat every collision as resisting the flow. Tunnelling between modes gives 100% of it, or 7.2 W/(m K), which is left out of the shares of the heat above. In grains of 100 nm, whose walls scatter every phonon, it is 7.26 W/(m K), or 100% as much. That includes 7.2 W/(m K) of tunnelling, which was calculated again with the walls' scattering added to the modes' widths. Of the heat in those grains, tunnelling aside, half is carried below 49 cm⁻¹ and nine tenths below 881, and the lowest three branches carry 51%. Tunnelling isn't calculated again for the mean values without four-phonon scattering and with one isotope of each element, but is held at 7.2 W/(m K).", "By the fitted force constants, the lowest optical mode at Γ is 61 cm⁻¹, with 63% of its kinetic energy on C (30% on C4 and 14% on C5), 20% on N (19% on N2) and 14% on H; and the lowest mode of the waves that double the cell, at the zone-boundary point q = (1, 0, 0), is 20 cm⁻¹, with 60% of its kinetic energy on C (13% on C1 and 12% on C5) and 28% on N (15% on N1 and 14% on N2). Under 40 cm⁻¹ the fit can be off by tens of cm⁻¹, and can hide a weak instability. A mode can be low because its atoms are heavy, so these shares needn't show which atom is held most loosely.", "At 600 K its phonons are strongly damped. Heat then also shifts their frequencies, which is left out, and can change the value by a third or more. The widths and the four-phonon share may be too high, and the conductivity too low, since the crystal has stiff bonds, with phonons up to 3376 cm⁻¹, and where such bonds swing, as in a molecular ion, this method can overstate four-phonon scattering. Hydrogen's zero-point motion is large, and its effect on the force constants is left out. In our test, r²SCAN gave LiH 1.5 times its measured conductivity, and NaH 3 times a pressed pellet's.", "In its harmonic spectrum, by frozen waves, a mode at Γ or on the zone's boundary is too soft, beside the calculation's noise, to be sure of its frequency or that it's real.", "The remaining notes are on the crystal's structure and ground state.", "Its volume ends 8% smaller than in the measured structure from which it began. The calculation leaves out thermal and zero-point expansion."]}, "run_times": {"this_property": ["Drawing of randomly displaced supercells: 7 s on 4 vCPUs (AMD EPYC).", "r²SCAN+rVV10 single point, 146 runs: from 5 s (108 atoms, 4 k-points) to 63 s (180 atoms, 6 k-points) on 16 vCPUs, summing to 29 min.", "r²SCAN DFPT permittivity and Born charges with their ground state (36 atoms, 36 k-points, further k-points of its own for the field's response): 13 s on 16 vCPUs (Intel Xeon).", "phono3py and FourPhonon, phonon Boltzmann transport with three-phonon scattering and randomly sampled four-phonon processes, after a fit of force constants to given forces (36 atoms, 126 three-phonon q-points): 36 min on 32 vCPUs (AMD EPYC).", "Together these used 27 vCPU-hours."]}}